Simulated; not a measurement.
{"formula": "LiGd4AuO8", "space_group": "Cmmm", "property": "band gap", "method": {"name": "HSE06, without phonons or spin–orbit coupling, but for the values that name the coupling", "program": "dft", "known_error": "In our one test on a compound with trivalent Cu, Ag or Au, the mixed-valent AgO, HSE06's gap was a few tenths of an eV narrower than the measured one, though it often overstates other metals' gaps between d levels."}, "notes": ["That is with the moments along c, and is only an estimate, since a magnet's band edges may be other states in the two methods.", "Coordinates of k are in the reciprocal axes of the conventional cell.", "The remaining notes are on the crystal's structure and ground state.", "r²SCAN can choose the wrong magnetic order, or give one to a crystal that really has none."], "structure": {"cell": {"a": 5.569, "b": 11.803, "c": 5.569}, "sites": [["Li", "2a", 0, 0, 0], ["Gd", "4i", 0, 0.3492, 0], ["Gd", "4j", 0, 0.1512, 0.5], ["Au", "2c", 0.5, 0, 0.5], ["O", "8m", 0.25, 0.25, 0.2496], ["O", "8o", 0.2479, 0, 0.2479]], "relaxed_in": "r²SCAN", "starting_structure": "a guess, made by putting other elements into another crystal's structure, and relaxing or resizing it with learned potentials"}, "values": {"band_gap_eV": 3.63, "gap_type": "direct", "valence_top_at": "zone-boundary point k = (0.5, 0.5, 0.5)", "conduction_bottom_at": "zone-boundary point k = (0.5, 0.5, 0.5)", "least_direct_gap_eV": 3.63, "band_gap_with_spin_orbit_eV": 3.64}, "ground_state": {"method": "r²SCAN", "program": "dft", "energy_above_hull_meV_per_atom": 15, "band_gap_eV": 2.31, "band_gap_with_spin_orbit_eV": 2.33, "magnetic_order": "antiferromagnetic"}, "notes_on_the_results": {"notes": ["The gap with spin–orbit coupling is HSE06's, plus the 0.01 eV that the coupling adds to the gap in r²SCAN on this structure.", "In hindsight, the test on AgO probably shows no error of HSE06's."]}, "run_times": {"this_property": ["HSE06 single point with band energies (14 atoms, 36 k-points, bands at 3 k-points, spin-polarised): 54 s on 16 vCPUs (Intel Xeon)."]}}